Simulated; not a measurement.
{"formula": "Ag5GeO4", "space_group": "P2_1/c", "property": "band gap", "method": {"name": "HSE06, without phonons or spin–orbit coupling, but for the values that name the coupling", "program": "dft", "known_error": "In our tests on 80 compounds of Cu or Ag, HSE06 missed the measured gap by 0.35 eV on average, and was usually too narrow."}, "notes": ["Coordinates of k are in the reciprocal axes of the conventional cell."], "values": {"band_gap_eV": 1.69, "gap_type": "indirect", "valence_top_at": "zone-boundary point k = (0.5, 0, 0)", "conduction_bottom_at": "zone-boundary point k = (0, 0.5, 0.5)", "least_direct_gap_eV": 1.86, "least_direct_gap_at": "zone-boundary point k = (0, 0.5, 0.5)", "band_gap_with_spin_orbit_eV": 1.67}, "structure": {"cell": {"a": 6.431, "b": 9.896, "c": 11.027, "beta": 123.98}, "sites": [["Ag", "4e", 0.0716, 0.0843, 0.4106], ["Ag", "4e", 0.2003, 0.6219, 0.4252], ["Ag", "4e", 0.3237, 0.094, 0.8023], ["Ag", "4e", 0.3473, 0.125, 0.0584], ["Ag", "4e", 0.4007, 0.6443, 0.1175], ["Ge", "4e", 0.2468, 0.6133, 0.7587], ["O", "4e", 0.0817, 0.7092, 0.5957], ["O", "4e", 0.1141, 0.6406, 0.861], ["O", "4e", 0.2198, 0.0624, 0.2227], ["O", "4e", 0.4327, 0.1553, 0.6424]], "relaxed_in": "r²SCAN", "starting_structure": "a measured one from the Crystallography Open Database"}, "ground_state": {"method": "r²SCAN", "program": "dft", "energy_above_hull_meV_per_atom": 0, "band_gap_eV": 0.97, "magnetic_order": "none"}, "notes_on_the_results": {"notes": ["The gap with spin–orbit coupling is HSE06's, less the 0.02 eV that the coupling takes from the gap in r²SCAN on this structure."]}, "run_times": {"this_property": ["HSE06 single point with band energies (40 atoms, 24 k-points, bands at 5 k-points): 65 s on 32 vCPUs (Intel Xeon).", "r²SCAN+SOC single point with band energies (40 atoms, 16 k-points, with a search for the band edges over many further k-points): 65 s on 16 vCPUs (AMD EPYC).", "Together these used 52 vCPU-minutes.", "Of these, the runs added for a study of the band edges with spin–orbit coupling (methods run: r²SCAN+SOC) used 17 vCPU-minutes.", "A calculation may also rest on runs that weren't added for it."]}}